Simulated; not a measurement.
{"formula": "ErMoO4F", "space_group": "P2_1/c", "property": "point defect", "of": {"defect": "Co on Mo's site"}, "method": {"name": "HSE06 supercell at one k-point, with the atoms held where r²SCAN left them after a search in PBEsol, and corrected for its size", "program": "VASP 6.6.1, with our DFT code for the band gap and the permittivities, and pydefect 0.10.1 for the correction", "known_error": "Twelve levels of V to Ni in five semiconductors, none an oxide or halide, lay 0.2 eV too near the valence band on average and up to 0.75."}, "notes": ["Charges from +1 to −4 were calculated, in a supercell of 84 atoms whose images lie 9.8 Å apart. There, at one mean-value k-point, away from Γ, VASP relaxed 30 defect structures with PBEsol, and then, with r²SCAN, the best at each charge that the defect held. A relaxation stops, often at its first step in the second functional, once it is predicted to gain under 4 meV more in the first or 8 meV in the second, and that gain is counted. One that runs out of steps may have up to 50 meV left. The size correction (after Kumagai and Oba) uses a static permittivity of 8.9 to 11.6 by axis.", "Only the nearest neighbours are listed, so longer bonds may be left out.", "The remaining notes are on the crystal's structure and ground state.", "Er is calculated as trivalent, with its 4f electrons held in the core, so their moment and levels are left out. Its PAW file is pslibrary's, regenerated with an added f projector that was set by agreement with VASP.", "The gap in r²SCAN is usually too narrow, but the 4f levels that are left out, above all Pr's and Tb's, can really lie inside a wide gap, and make the real one narrower still."], "caution": "Some of these results are doubtful; see the notes after them.", "structure": {"cell": {"a": 5.161, "b": 12.183, "c": 6.587, "beta": 113.22}, "sites": [["Er", "4e", 0.1388, 0.0506, 0.3006], ["Mo", "4e", 0.4221, 0.1437, 0.871], ["O", "4e", 0.1905, 0.0651, 0.9625], ["O", "4e", 0.2602, 0.6536, 0.4039], ["O", "4e", 0.3081, 0.2219, 0.2945], ["O", "4e", 0.4976, 0.069, 0.6628], ["F", "4e", 0.0427, 0.5984, 0.9623]], "relaxed_in": "r²SCAN", "starting_structure": "a calculated one from the Materials Project"}, "values": {"host_band_gap_eV": 5.24, "stable_charges": [1, 0, -1, -2, -3], "transition_levels": [{"charges": "+1/0", "above_valence_band_eV": 0.88, "below_conduction_band_eV": 4.36}, {"charges": "0/-1", "above_valence_band_eV": 1.83, "below_conduction_band_eV": 3.41}, {"charges": "-1/-2", "above_valence_band_eV": 2.43, "below_conduction_band_eV": 2.81}, {"charges": "-2/-3", "above_valence_band_eV": 4.04, "below_conduction_band_eV": 1.2}]}, "ground_state": {"method": "r²SCAN", "program": "our DFT code", "energy_above_hull_meV_per_atom": 0, "magnetic_order_without_4f_moments": "none"}, "notes_on_the_results": {"notes": ["VASP then ran HSE06 on five of the defect's structures and on the perfect cell, with the atoms held. Those are the states that were stable in r²SCAN or might become so, with any other spin that lay lowest in PBEsol but that neither of the two could hold, and the hybrid hasn't tested any other charge. The valence-band top is the perfect cell's highest level, moved by r²SCAN's step from its k-point to the true top, and the gap of 5.2 eV is HSE06's by our DFT code. The 4f electrons of Er are held in the core, so any band edge, level or trapping that they would bring is left out.", "As the Fermi level rises through the gap, the defect's charge goes from +1 to 0, then −1, then −2, then −3. (+1/0) lies 0.88 eV above the valence-band top and 4.36 eV below the conduction-band bottom. (0/−1) lies 1.83 eV above the valence-band top and 3.41 eV below the conduction-band bottom. (−1/−2) lies 2.43 eV above the valence-band top and 2.81 eV below the conduction-band bottom. (−2/−3) lies 4.04 eV above the valence-band top and 1.20 eV below the conduction-band bottom.", "Counting from the valence-band top, the study from r²SCAN's energies, in the same gap, has (+1/0) at 1.38 eV; (0/−1) at 2.23 eV; (−1/−2) at 2.93 eV; (−2/−3) at 4.55 eV.", "At a charge of −3, with four unpaired electrons and 78% of the atoms' spin on one Co, it has 4 O at 1.75 to 1.99 Å, where Mo had 4 O at 1.73 to 1.81 Å. At a charge of −2, with five unpaired electrons and 66% of the atoms' spin on one Co, it has 4 O at 1.74 to 1.86 Å, where Mo had 4 O at 1.73 to 1.81 Å. At a charge of −1, with four unpaired electrons and 67% of the atoms' spin on one Co, it has 4 O at 1.67 to 1.82 Å, where Mo had 4 O at 1.73 to 1.81 Å. At a charge of 0, with one unpaired electron and 80% of the atoms' spin on two O and one Co, it has 4 O at 1.62 to 1.72 Å, where Mo had 4 O at 1.73 to 1.81 Å. At a charge of +1, with two unpaired electrons and 95% of the atoms' spin on four O and one Co, it has 4 O at 1.62 to 1.67 Å, where Mo had 4 O at 1.73 to 1.81 Å.", "At a charge of +1, HSE06 leaves a force of 1.1 eV/Å, net of any in the perfect cell, on an atom, so that state might gain up to some tenths of an eV by relaxing.", "At a charge of 0, −3 and −4 at least one starting structure didn't settle, or rearranged the whole cell, and is left out. Where Co has a partly filled d or f shell, its levels are less sure, since its structures and spins come from semilocal functionals, and a hybrid too can misplace such a shell.", "In r²SCAN another spin lay about as low at a charge of 0. The hybrid may not have been run with that spin, so such a charge may be more stable than it seems here.", "In the study in r²SCAN, the last electron at a charge of −3 is bound hardly more deeply, if at all, than one that traps itself in the perfect crystal, which gains 0.85 eV with its self-interaction avoided. So it may belong or pass to the host, and that charge may not be stable. In such a compound of Mo, HSE06's gap may be too wide as well as too narrow, and the levels' depths err with it."]}, "run_times": {"this_property": ["Our DFT code, r²SCAN single point (28 atoms, 24 k-points): 15 s on 4 vCPUs (AMD EPYC).", "Our DFT code, HSE06 single point with band energies (28 atoms, 18 k-points, bands at 3 k-points): 3.5 min on 16 vCPUs (AMD EPYC).", "Our DFT code, r²SCAN single point with band energies (28 atoms, 48 k-points, bands at 4 k-points): 10 s on 16 vCPUs (AMD EPYC).", "Our DFT code, r²SCAN DFPT Γ-point phonons, permittivity and Born charges with their ground state (28 atoms, 24 k-points): 32 min on 16 vCPUs (Intel Xeon).", "pydefect, finite-size charge corrections, 33 runs: 2 to 4 s each on 4 vCPUs, summing to 77 s.", "Its runs, timed or not, include those on the perfect crystal, and the semilocal search for the defect's structures."]}}